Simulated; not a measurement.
{"formula": "SrNi2P2", "space_group": "I4/mmm", "property": "dilute substitutional solute", "of": {"solute": "Mg"}, "method": {"name": "r²SCAN supercell, relaxed in a fixed cell and corrected for its strain", "program": "dft", "known_error": "In pure non-magnetic metals, plain r²SCAN missed 22 measured heats of solution by 0.13 eV on average and up to 0.5, 32 changes of volume by 0.6 Å³ and up to 3.8, with transition metals' the worst, and 18 bindings with a vacancy by 0.07 eV and up to 0.2, and all three heats at saturation were 0.3 to 0.7 eV too high; no compound was checked."}, "notes": ["One atom of Mg took the place of one of Ni or Sr or P in a supercell of 60 atoms that repeats every 11.0 Å, and the atoms were relaxed in the fixed cell. Each of three unlike sites was calculated."], "caution": "Some of these results are doubtful; see the notes after them.", "structure": {"cell": {"a": 3.888, "c": 11.101}, "sites": [["Sr", "2a", 0, 0, 0], ["Ni", "4d", 0, 0.5, 0.25], ["P", "4e", 0, 0, 0.3485]], "relaxed_in": "r²SCAN", "starting_structure": "a calculated one from the Materials Cloud three-dimensional crystals database, as copied in the data set Massive Atomic Diversity"}, "values": {"replaces": "Ni", "heat_of_solution_from_its_element_eV": -0.2, "chemical_potential_of_the_replaced_atom_for_that_heat_from_its_element_eV": -0.71, "heat_of_solution_at_saturation_eV": 1.22, "change_of_volume_Å3_per_solute_atom": 7.4}, "ground_state": {"method": "r²SCAN", "program": "dft", "energy_above_hull_meV_per_atom": 0, "magnetic_order": "none"}, "notes_on_the_results": {"notes": ["Its heat of solution on Ni is −0.20 eV, counted from hcp Mg (space group P6_3/mmc), so dissolving it gives off heat. That is for the growth of the host that favours the solute most, with a chemical potential, counted from the element at 0 K, of −0.71 eV for Ni, in equilibrium with solid Sr₃P₄ from the Materials Project and solid SrNi₉P₅ from the Materials Project. The heat would be 0.32 eV on Sr and 0.89 eV on P, in the growth that favours each. So those differences needn't be site preferences. The Mg prefers the site of Ni to that of Sr by 0.52 eV where the host is grown poorest in Ni or Sr, and the site of Ni to that of Sr by 0.67 eV where it is poorest in P. At saturation the heat on Ni is 1.22 eV, with chemical potentials, counted from the elements at 0 K, of −1.42 eV for Mg and −0.71 eV for Ni, in equilibrium with solid SrMg₂P₂ (structure by analogy). That heat depends on how stable solid SrMg₂P₂ really is, for which only a predicted structure was used. The higher the heat at saturation, the less dissolves.", "With the Mg on Ni, relaxing moves the nearest atoms: 4 P by 0.22 Å outwards. The Mg stays on the site, and as nearest neighbours has 4 P at 2.45 Å and 4 Ni at 2.73 Å. By the cell's stress and the host's bulk modulus, each atom of Mg would swell the crystal by 7.4 Å³, or 44% of a mean atom's volume. For the fixed cell's strain, 0.01 eV has been taken off its energy there. This state has no moments, and no run started with one on the solute.", "On Sr the Mg would change the volume by −4.2 Å³, ends 0.84 Å off the site, and has 4 Ni at 2.75 Å and 5 P at 2.85 to 3.08 Å. On P it would change the volume by +9.9 Å³, and has 4 Ni at 2.53 Å.", "No site between the atoms was calculated. Each cell was relaxed again after the Mg had been pushed 0.3 Å off its place, so that no symmetry could hold it. That lowered the cell's energy by 0.09 eV for the lone Mg on Sr, and the results above are for that form. A lower form may still have been missed. Zero-point motion and the entropy of vibrations are left out."]}, "run_times": {"this_property": ["Choice of a supercell: 3 s on 16 vCPUs (AMD EPYC).", "r²SCAN single point, 3 runs (5 atoms, 1,728 k-points): 13 to 14 s each on 4 vCPUs (AMD EPYC), summing to 41 s.", "r²SCAN single point, 8 runs (60 atoms): from 29 s (16 k-points, spin-polarised) to 4.7 min (144 k-points) on 16 vCPUs (AMD EPYC), summing to 13 min.", "r²SCAN relaxation in a fixed cell, 10 runs (60 atoms, 16 k-points): from 19 s (4 steps) to 1.8 min (7 steps) on 16 vCPUs (AMD EPYC), summing to 7.3 min.", "Together these used 5.6 vCPU-hours.", "Its runs, timed or not, include those on the perfect crystal, but not any shared ones behind its elements' energies and its competing phases."]}}